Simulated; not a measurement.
{"what": "Modifying a surface, as before an etch: added O, on bare Si₀.₅Ge₀.₅(100), with buckled dimers (p(2×2))", "coverage": "12 O atoms in the cell, which is 9.8 per nm², or 3/2 for each (1×1) cell of the unreconstructed face", "series": "The coverage changes, through 1, 2, 4, 8, 12, 16 and 24 in the cell.", "method": "Plane-wave PAW DFT in our DFT code, with a smooth cutoff centred on 570 eV, a Γ-centred 3×3 mesh, a dipole correction, and Gaussian smearing of 0.02 eV, extrapolated to zero. Slabs and gases were relaxed in r²SCAN+rVV10. RPBE, rev-vdW-DF2 and HSE06 are single points on the r²SCAN+rVV10 structures and lattice, and of those only rev-vdW-DF2 has dispersion. The cell keeps the untreated lattice, so a modified layer can be strained. Energies have no zero-point, thermal or spin–orbit terms, and none is a barrier. Each slab's energy had a search for lower electronic states, spin-polarised ones included (a lighter one in HSE06). Each gas is the lowest of a few shapes, in each functional's own lowest spin, which needn't be the measured ground state.", "starting_surface": "Ge₂₈H₁₆Si₂₈, over 122.5 Å². The slab was cut from the bulk crystal, with 7 atomic layers and an H-capped back. The lowest 2 layers and their H are held. The alloy is one random arrangement, with each layer half Ge and every dimer Si–Ge, whereas Ge gathers at a real face.", "search": "Basin hopping with short anneals, on the learned potentials PET-MAD-XS and PET-MAD-S (1.6), which have no spin, tried 11,438 structures, with the added atoms on the surface, in its bonds and beneath it. From the lowest, 200 more were tried on another learned potential. The lowest structures at a neighbouring coverage (after a further search) were also tried here, first on a learned potential. The structure shown was missed by this coverage's own search, and found by a further search from a neighbouring coverage's lowest. The surface's own atoms could move, but none was added or lost. A structure didn't count if a molecule had come off, if two like added atoms had bonded, if one lay among the held atoms, or if it stood over 6 Å above the starting top. In a rebuilt layer Si and Ge could change places, so its mean, and its step from a plain overlayer, can include that gain. DFT calculated 19 of them and relaxed 7, with PET-MAD-S choosing the optimiser's steps. The lowest in this cell needn't be the real surface's form, nor one that it can reach.", "known_errors": "This kind's check against measurements passed for structures, and missed for energies and levels. In r²SCAN+rVV10, 25 bond lengths of adatoms on metals, Si and Ge were off by a mean 1.3% (0.03 Å), and the commonest site was right in all 30 layers, though for I on Ni(100) the lowest structure was a rebuilt one, and not the measured overlayer. It overbound H, O, Cl and I on metals by a mean 12% of the bond to the free atom (0.41 eV in 14 cases, against a mark of 8%), and by 28% in the four with a halogen. On those 14, rev-vdW-DF2 erred by 12% and RPBE by 5%. They take the lowest calculated coverage, which can be below the measured one. In r²SCAN+rVV10, eight changes of a work function, ionisation energy or electron affinity were off by a mean 38% (0.51 eV, against a mark of 25%), and 11 of 12 measured signs were right. The largest error was 87% (2.6 eV), for O on diamond, where the search found a rebuilt layer that the real surface needn't have. No binding energy was checked on a semiconductor. Against nine measured enthalpies of reactions among main-group gases, the bare electronic energies were off by a mean 2% (0.16 eV) in r²SCAN+rVV10, 8% in RPBE, 5% in rev-vdW-DF2 and 2% in HSE06. Against four of tungsten's fluorides, which also lack spin–orbit coupling, r²SCAN+rVV10 overbound by a mean 7% (0.9 eV). Removal energies haven't been checked against measurements, and aren't etch rates. They can jump by several eV between coverages, with how well the hole heals. Of about 1,600 whose remaining atoms another calculation also reached, a fifth were over 10% lower with the rest in its lowest known form. RPBE's removal energies can be far below the others'. In one test each on Si, TiN and HfO₂, relaxing the slabs in RPBE at its own volume raised them by 1, 5 and 19% (up to 0.65 eV), which closed under a fifth of that difference. A second search, twice as hard and from another seed, ended over 0.05 eV a cell above or below the first in 3 of 78 plain overlayers, and in 33 of 76 rebuilt layers. Those 33 differed by a median 3% of the mean reaction energy (0.04 eV), and four by over 10%. On the same structures and one k-point, VASP differed from our DFT code by a mean 0.7% in both 173 reaction energies (0.01 eV) and 100 removal energies (0.03 eV). Lower structures can still have been missed. A rebuilt layer's shift of levels depends on the structure that its search ended in, which all the methods share. In 76 such layers a second search moved it by a mean 22% (0.24 eV) in r²SCAN+rVV10, and by up to 2 eV, with a change of sign. It moved 78 plain overlayers' shifts by a mean 4%, and seven of those by 0.05 to 0.5 eV.", "lowest_structure_in_r²SCAN+rVV10": "Back bonds broken in the cell: 15. Added atoms that lie beneath a neighbour: 4. Atoms other than H, N, O, S and halogens that lie over 1.2 Å from the starting places that they best match: 3 Ge (up to 4.9 Å; 1 lifted by over 1.5 Å, and at most 2.3) and 3 Si (up to 3.5 Å; 1 lifted by over 1.5 Å, and at most 1.5). New bonds among the surface's own atoms: 1 Ge–Si and 4 Ge–Ge.", "reaction_energies_eV (negative is downhill)": [{"reaction": "1/2 O₂(g) → O(surface)", "mean_from_the_starting_surface": {"r²SCAN+rVV10": -4.24, "RPBE": -3.64, "rev-vdW-DF2": -4.05, "HSE06": -4.06}, "methods_on_its_sign": "they agree", "mean_from_8_to_12_in_the_cell": {"r²SCAN+rVV10": -4.37, "RPBE": -3.71, "rev-vdW-DF2": -4.13, "HSE06": -4.18}}, {"reaction": "O(g) → O(surface)", "mean_from_the_starting_surface": {"r²SCAN+rVV10": -7.08, "RPBE": -6.53, "rev-vdW-DF2": -7.13, "HSE06": -6.77}, "methods_on_its_sign": "they agree"}, {"reaction": "H₂O(g) → O(surface) + H₂(g)", "mean_from_the_starting_surface": {"r²SCAN+rVV10": -1.76, "RPBE": -1.28, "rev-vdW-DF2": -1.63, "HSE06": -1.45}, "methods_on_its_sign": "they agree"}], "taking_off_an_atom": {"about": "The energy to take one atom of the surface into the gas, alone or with ligands from within 5 Å. PET-MAD-S ranked up to 12 unlike atoms that have enough within that reach, mostly with only their own and the nearest others, and DFT relaxed what the easiest of those left behind. That had no further search, so each value is an upper bound on its reaction's energy in this cell. A lone atom was taken from a modified site. Bonds and moves are net changes, since a like atom can drop into the hole. Only these products were tried.", "from_this_surface": [{"leaves_as": "Si(g)", "its_unpaired_electrons_in_r²SCAN+rVV10": 2, "energy_eV": {"r²SCAN+rVV10": 8.22, "RPBE": 7.41, "rev-vdW-DF2": 7.86, "HSE06": 8.14}, "methods_on_the_sign": "they agree", "bonds_cut": {"Si–Si": 2, "Si–O": 2}, "net_bonds_gained_by_the_rest": {"Si–O": 2, "Si–Si": -1}, "atoms_tried": 6, "largest_move_of_the_rest_Å": 1.29, "with_the_rest_in_its_lowest_known_form": {"about": "Another calculation reached a lower structure of the remaining atoms, by taking Si off the surface with added O (12 in the cell), in another structure of that surface. Getting there from this one may take several hops, which weren't calculated.", "energy_eV": {"r²SCAN+rVV10": 6.2, "RPBE": 5.61, "rev-vdW-DF2": 5.69, "HSE06": 6.09}}}, {"leaves_as": "Ge(g)", "its_unpaired_electrons_in_r²SCAN+rVV10": 2, "energy_eV": {"r²SCAN+rVV10": 4.83, "RPBE": 4.12, "rev-vdW-DF2": 4.8, "HSE06": 4.48}, "methods_on_the_sign": "they agree", "bonds_cut": {"Ge–Ge": 2, "Ge–O": 1}, "net_bonds_gained_by_the_rest": {"Ge–O": 1}, "atoms_tried": 3, "largest_move_of_the_rest_Å": 1.38}, {"leaves_as": "SiO(g)", "its_unpaired_electrons_in_r²SCAN+rVV10": 0, "energy_eV": {"r²SCAN+rVV10": 5.37, "RPBE": 4.11, "rev-vdW-DF2": 4.85, "HSE06": 5.07}, "methods_on_the_sign": "they agree", "bonds_cut": {"Ge–Si": 1, "Si–O": 3}, "net_bonds_gained_by_the_rest": {"Si–O": 1, "Ge–O": 1}, "its_ligands": "It had 1 of its 1 ligand already.", "atoms_tried": 6, "largest_move_of_the_rest_Å": 3.48, "with_the_rest_in_its_lowest_known_form": {"about": "Another calculation reached a lower structure of the remaining atoms, by taking SiO off the surface with added O (12 in the cell), in another structure of that surface. Getting there from this one may take several hops, which weren't calculated.", "energy_eV": {"r²SCAN+rVV10": 5.12, "RPBE": 4.64, "rev-vdW-DF2": 4.51, "HSE06": 5.14}}}, {"leaves_as": "GeO(g)", "its_unpaired_electrons_in_r²SCAN+rVV10": 0, "energy_eV": {"r²SCAN+rVV10": 3.76, "RPBE": 2.86, "rev-vdW-DF2": 3.38, "HSE06": 3.5}, "methods_on_the_sign": "they agree", "bonds_cut": {"Ge–O": 1, "Si–O": 1}, "net_bonds_gained_by_the_rest": {"Si–O": 1}, "its_ligands": "It had 1 of its 1 ligand already.", "atoms_tried": 4, "largest_move_of_the_rest_Å": 1.54}], "from_the_starting_surface": [{"leaves_as": "Si(g)", "its_unpaired_electrons_in_r²SCAN+rVV10": 2, "energy_eV": {"r²SCAN+rVV10": 5.72, "RPBE": 4.77, "rev-vdW-DF2": 5.21, "HSE06": 5.53}, "methods_on_the_sign": "they agree", "bonds_cut": {"Ge–Si": 3}, "atoms_tried": 8, "largest_move_of_the_rest_Å": 0.72}, {"leaves_as": "Ge(g)", "its_unpaired_electrons_in_r²SCAN+rVV10": 2, "energy_eV": {"r²SCAN+rVV10": 5.24, "RPBE": 4.19, "rev-vdW-DF2": 4.74, "HSE06": 4.98}, "methods_on_the_sign": "they agree", "bonds_cut": {"Ge–Ge": 3, "Ge–Si": 1}, "net_bonds_gained_by_the_rest": {"Ge–Si": 1}, "atoms_tried": 8, "largest_move_of_the_rest_Å": 2.6}]}, "the_modified_layer": {"about": "All in r²SCAN+rVV10, as means over each group. For the surface's own atoms, two numbers are the values before and after the modification. Bonds are judged by distance. A back bond joins two of the starting surface's atoms, other than H and terminal groups, and counts as broken once it's 25% longer or another atom has gone into it. ICOHP (more negative for a stronger covalent bond, and not a bond energy) and the bond order ICOBI come from our DFT code's own, still provisional projection, and compare only between bonds of the same elements. Bader's charges are left out where their basins are in doubt. Löwdin's depend on the projection, and show only trends.", "added_atoms": [{"atoms": "5 O, bonded to 2 Si", "height_over_those_Å": 0.52, "Bader_charge_e": -1.68, "Löwdin_charge_e": -0.79, "O–Si": {"length_Å": 1.634, "ICOHP_eV": -8.59, "ICOBI": 0.76}}, {"atoms": "3 O, bonded to 2 Si, with at least one of those over 0.6 Å above it", "height_over_those_Å": -0.21, "Bader_charge_e": -1.7, "Löwdin_charge_e": -0.82, "O–Si": {"length_Å": 1.638, "ICOHP_eV": -8.46, "ICOBI": 0.73}}, {"atoms": "3 O, bonded to 1 Ge and 1 Si", "height_over_those_Å": 0.54, "Bader_charge_e": -1.49, "Löwdin_charge_e": -0.76, "O–Si": {"length_Å": 1.621, "ICOHP_eV": -9.16, "ICOBI": 0.81}, "O–Ge": {"length_Å": 1.821, "ICOHP_eV": -6.52, "ICOBI": 0.8}}, {"atoms": "1 O, bonded to 1 Ge and 1 Si, with at least one of those over 0.6 Å above it", "height_over_those_Å": 0.3, "Bader_charge_e": -1.51, "Löwdin_charge_e": -0.78, "O–Ge": {"length_Å": 1.836, "ICOHP_eV": -6.29, "ICOBI": 0.79}, "O–Si": {"length_Å": 1.606, "ICOHP_eV": -9.69, "ICOBI": 0.85}}], "lowest_and_highest_added_atom_over_the_starting_top_Å": [-1.17, 1.84], "mean_distance_to_the_nearest_like_added_atom_Å": {"O": 2.61}, "the_surface's_atoms": [{"atoms": "2 Ge, bonded to 1 O of the added atoms", "rise_Å": 0.58, "Bader_charge_e": [0.03, 0.77], "change_of_Löwdin_charge_e": 0.69, "back_bonds_an_atom": {"before": 3.0, "kept": 0.5, "broken": 2.5, "new": {"Ge": 1.5}}, "kept_back_bonds": {"to": "Ge", "length_Å": [2.518, 2.842], "ICOHP_eV": [-4.61, -2.9], "ICOBI": [0.849, 0.678]}}, {"atoms": "1 lifted Ge, bonded to 2 O of the added atoms", "rise_Å": 2.35, "Bader_charge_e": [0.02, 1.27], "change_of_Löwdin_charge_e": 0.96, "back_bonds_an_atom": {"before": 3.0, "kept": 0.0, "broken": 3.0}}, {"atoms": "2 Si, bonded to 1 O of the added atoms", "rise_Å": -0.15, "Bader_charge_e": [0.1, 0.95], "change_of_Löwdin_charge_e": 0.59, "back_bonds_an_atom": {"before": 4.0, "kept": 2.5, "broken": 1.5, "new": {"Ge": 0.5}}, "kept_back_bonds": {"to": "Ge, Si", "length_Å": [2.406, 2.364], "ICOHP_eV": [-5.06, -5.55], "ICOBI": [0.869, 0.88]}}, {"atoms": "2 Si, bonded to 2 O of the added atoms", "rise_Å": -0.01, "Bader_charge_e": [0.17, 1.87], "change_of_Löwdin_charge_e": 1.07, "back_bonds_an_atom": {"before": 4.0, "kept": 2.0, "broken": 2.0}, "kept_back_bonds": {"to": "Ge, Si", "length_Å": [2.404, 2.398], "ICOHP_eV": [-5.09, -5.46], "ICOBI": [0.856, 0.828]}}, {"atoms": "2 Si, bonded to 3 O of the added atoms", "rise_Å": 1.04, "Bader_charge_e": [0.12, 2.72], "change_of_Löwdin_charge_e": 1.26, "back_bonds_an_atom": {"before": 3.0, "kept": 1.0, "broken": 2.0}, "kept_back_bonds": {"to": "Ge", "length_Å": [2.36, 2.409], "ICOHP_eV": [-5.85, -5.37], "ICOBI": [0.992, 0.767]}}, {"atoms": "1 Si, bonded to 4 O of the added atoms", "rise_Å": 0.97, "Bader_charge_e": [-0.15, 3.34], "change_of_Löwdin_charge_e": 1.56, "back_bonds_an_atom": {"before": 3.0, "kept": 0.0, "broken": 3.0}}, {"atoms": "1 lifted Si, bonded to 4 O of the added atoms", "rise_Å": 1.54, "Bader_charge_e": [0.02, 3.34], "change_of_Löwdin_charge_e": 1.55, "back_bonds_an_atom": {"before": 3.0, "kept": 0.0, "broken": 3.0}}], "broken_back_bonds_in_the_cell": 15}, "levels_eV": {"about": "The edges are the highest filled and lowest empty levels on the mesh, from the vacuum over the top face. The whole slab's are often states of its untreated back, so the upper half's take only levels with a third or more of their weight above about the starting slab's middle, and can jump by 1 eV or more as a level crosses that share. They are a thin slab's, which may be surface states, and aren't the bulk's ionisation energy or electron affinity.", "edges": {"r²SCAN+rVV10": {"before": {"whole_slab": [-5.28, -4.82], "upper_half": [-5.28, -4.82]}, "after": {"whole_slab": [-5.28, -4.42], "upper_half": [-5.28, -4.42]}}, "HSE06": {"before": {"whole_slab": [-5.42, -4.61], "upper_half": [-5.42, -4.61]}, "after": {"whole_slab": [-5.45, -4.2], "upper_half": [-5.45, -4.2]}}}, "rise_of_the_vacuum_level_over_the_held_atoms'_potential": {"r²SCAN+rVV10": 0.02, "RPBE": 0.05, "rev-vdW-DF2": 0.09, "HSE06": 0.06}}, "other_structures": {"others_that_r²SCAN+rVV10_relaxed_to_within_0.01_to_0.2_eV_a_cell": 0, "some_with_other_sites_or_bonds (which needn't be the next lowest)": [{"r²SCAN+rVV10_energy_above_this_one_eV_a_cell": 0.48, "added_atoms": "7 O bonded to 2 Si; 3 O bonded to 2 Si, with at least one of those over 0.6 Å above it; 2 O bonded to 1 Ge and 1 Si, with at least one of those over 0.6 Å above it. Broken bonds of the surface's own: 15. New ones: 6."}]}, "structure": {"about": "Relaxed in r²SCAN+rVV10, in Cartesian Å, and without its 48 deepest atoms.", "cell": [[11.067, 0.0, 0.0], [0.0, 11.067, 0.0], [0.0, 0.0, 29.0]], "added": ["O 2.89 10.55 13.38", "O 0.32 0.41 13.01", "O 1.36 5.51 12.78", "O 2.45 8.00 12.76", "O 5.75 4.02 12.24", "O 3.89 6.02 12.04", "O 9.87 9.87 11.43", "O 1.45 9.84 11.26", "O 4.05 9.52 11.22", "O 6.31 6.32 11.03", "O 8.17 8.19 10.42", "O 0.12 0.77 10.37"], "others": ["Ge 1.88 0.92 13.84", "Ge 5.30 2.27 12.48", "Si 2.75 9.49 12.19", "Si 2.35 6.56 12.03", "Ge 0.84 4.13 11.71", "Si 0.15 10.76 11.58", "Si 5.13 5.22 11.34", "Ge 2.78 2.60 11.23", "Ge 6.23 0.94 10.14", "Si 9.26 9.34 10.00", "Ge 1.21 6.57 9.83", "Si 7.08 7.11 9.82", "Si 4.58 10.14 9.78", "Ge 10.41 4.72 9.78", "Ge 4.04 4.07 9.63", "Si 1.43 1.48 9.62", "Ge 8.18 0.03 8.75", "Ge 11.00 8.32 8.62", "Si 8.37 5.56 8.57", "Si 5.57 8.39 8.52", "Si 2.82 11.06 8.46", "Ge 5.53 2.60 8.45", "Si 0.11 2.91 8.34", "Ge 2.71 5.51 8.28"]}, "run_times": ["r²SCAN+rVV10 relaxation of the starting surface in our DFT code, with other functionals' single points (72 atoms): 2,432 s on 16 vCPUs (Intel Xeon).", "r²SCAN+rVV10 relaxations of a gas in our DFT code, with other functionals' single points, 8 runs (1 to 3 atoms): 29 to 800 s each on 8 vCPUs (AMD EPYC).", "relaxations with the treatment undone, on the learned potential PET-MAD-S (1.6): 29 s on 16 vCPUs (AMD EPYC 9755).", "r²SCAN+rVV10 relaxations of the surfaces that products leave behind, in our DFT code, with other functionals' single points, 2 runs (71 to 82 atoms): 6,464 to 18,791 s each on 16 vCPUs (AMD EPYC, Intel Xeon 6975P-C).", "HSE06 single points in our DFT code, from r²SCAN+rVV10's states (71 atoms): 4,249 s on 32 vCPUs (AMD EPYC 9755).", "basin hopping on the learned potentials PET-MAD-XS and PET-MAD-S (1.6), 5 runs (84 atoms): 1,634 to 3,358 s each on 16 vCPUs (AMD EPYC, Intel Xeon).", "random changes to structures, with no calculation: 7 s on 4 vCPUs (AMD EPYC).", "relaxations with a learned potential, and not DFT, 3 runs (84 atoms): 1 to 17 s each on one shared H100.", "r²SCAN+rVV10 relaxations of a coverage's candidates in our DFT code, with other functionals' single points, 2 runs (84 atoms): 2,287 to 8,270 s each on 16 vCPUs (Intel Xeon, Intel Xeon 6975P-C).", "HSE06 single points in our DFT code, from r²SCAN+rVV10's states (84 atoms): 167 s on one H100."]}